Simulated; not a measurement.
{"material": "amorphous Si₆₁B₃₉ oxynitride with 59% N", "family": "silicate glasses and oxynitrides", "design": {"base": "Si", "second": "B", "second_percent": 39, "third": null, "third_percent": 0, "fourth": null, "fourth_percent": 0, "nitrogen": 59}, "nominal_atomic_percent": {"B": 16.29, "N": 34.35, "O": 23.87, "Si": 25.48}, "method": "One cell of this glass, which learned potentials quenched from the melt and DFT then relaxed. One cell's values scatter about the glass's. Springs kept the hot anions from pairing. So fast a quench leaves more disorder than a real glass has, and the composition may really crystallise or unmix. VASP then calculated the cells in r²SCAN+rVV10 at one k-point, without spin. A cell counts as relaxed if no force is over 0.15 eV/Å. A learned potential proposes how the ions follow a strain or a field, and directions in which it slides are pinned. That can leave one cell's modulus a fifth too high. The moduli are Voigt's averages, an upper bound. Neighbours are counted within 1.32 times the cation's usual distance to its three nearest anions, and their means are over the cations. The mean bond length averages each kind of bond's median. The formation energy is from the elements' crystals and molecules, whose runs had their own cutoff and k-meshes, with no correction. The electrons' responses are plain r²SCAN's. The spectrum is of independent electrons on a finer mesh, with the empty bands raised by HSE06's shift. Tauc's line is fitted where α is 30,000 to 200,000 per cm, and no gap is given where it ends well below the cells' lowest transitions. The index is at 633 nm, from ε∞ in a finite field, with that spectrum's dispersion.", "check_against_measurements": {"summary": "Against measurements on dense films and bulk glasses of oxides and oxynitrides, this method's mean error, and its root-mean-square error in a change, were: density 1% low and 5% (45 cases); Young's modulus 18% low and 21% (29 cases); index 1% high and 3% (34 cases); dielectric constant κ 3% low and 37% (76 cases); Tauc gap 13% low and 23% (31 cases, and 1 with no value). Over amorphous materials of all sorts, they were 1% high and 2% for 50 bond lengths, and 1% high and 13% for 53 coordination numbers. No formation energy or thermal conductivity was compared.", "properties": {"density": {"bar": "met", "least_change_taken_as_resolved": "12%"}, "Young's modulus": {"bar": "missed, with an error in a change of 21% (23% among films), against a bar of 11% and 64% for predicting no change", "least_change_taken_as_resolved": "26%"}, "refractive index": {"bar": "missed, with an error in a change of 4.1% among films, against a bar of 3.5% and 19% for predicting no change", "least_change_taken_as_resolved": "7%"}, "dielectric constant κ": {"bar": "missed, with an error in a change of 37% (45% among films), against a bar of 15% and 90% for predicting no change", "least_change_taken_as_resolved": "57%"}, "Tauc gap": {"bar": "missed, with an error in a change of 23%, against a bar of 9% and 39% for predicting no change", "least_change_taken_as_resolved": "26%"}, "mean bond length": {"bar": "missed, with an error in a change of 2.7% among films, against a bar of 2% and 22% for predicting no change", "least_change_taken_as_resolved": "4%"}, "mean coordination number": {"bar": "missed, with an error in a change of 13% (15% among films), against a bar of 10% and 69% for predicting no change", "least_change_taken_as_resolved": "17%"}}}, "caution": "Some of these results are doubtful; see the notes after them.", "atoms_in_the_cell": {"B": 17, "N": 35, "O": 25, "Si": 26}, "density_g_per_cm3": 2.383, "youngs_modulus_gpa": 119.989, "mean_coordination": 3.558, "mean_bond_length_angstrom": 1.61, "formation_energy_ev_per_atom": -1.653, "static_dielectric_constant": 5.182, "refractive_index": 1.738, "tauc_gap_ev": 5.127, "bulk_modulus_gpa": 71.424, "shear_modulus_gpa": 49.176, "electronic_dielectric_constant": 2.952, "hse06_gap_between_levels_at_gamma_ev": 3.529, "failures": [], "structure_from_the_learned_potential": {"cubic_cell_side_angstrom": 10.815, "positions_angstrom": {"B": [[2.658, 7.698, 10.131], [3.988, 3.329, 6.758], [8.799, 7.23, 5.078], [8.627, 6.168, 9.614], [7.4, 7.47, 3.287], [4.808, 6.948, 3.602], [8.865, 1.348, 4.23], [4.936, 7.155, 9.028], [9.109, 4.67, 6.876], [5.798, 2.851, 9.602], [5.191, 9.976, 7.322], [9.633, 0.261, 2.398], [4.973, 5.517, 7.118], [7.292, 9.02, 6.231], [9.682, 9.663, 10.033], [9.601, 6.102, 2.917], [0.374, 4.305, 2.606]], "N": [[2.116, 1.562, 8.949], [3.979, 5.756, 3.761], [2.92, 10.258, 4.066], [1.579, 8.766, 6.232], [8.057, 4.849, 9.646], [6.55, 9.349, 7.435], [8.355, 6.337, 3.79], [5.96, 3.748, 0.015], [1.378, 4.608, 8.247], [0.21, 10.263, 9.796], [8.092, 7.25, 8.762], [4.597, 2.049, 9.975], [4.006, 4.573, 7.579], [8.387, 0.625, 3.145], [1.667, 4.452, 3.225], [5.588, 6.52, 7.917], [5.748, 10.372, 3.244], [3.499, 6.724, 9.396], [3.092, 9.104, 10.299], [0.497, 3.38, 1.535], [9.288, 3.389, 7.514], [5.656, 8.26, 9.669], [8.035, 8.705, 3.075], [10.17, 7.165, 2.144], [1.275, 7.723, 10.72], [10.091, 7.833, 4.778], [1.628, 5.939, 5.664], [4.402, 9.952, 6.044], [4.549, 10.56, 8.506], [9.432, 1.834, 5.232], [0.053, 2.387, 9.92], [7.791, 7.655, 6.039], [6.585, 2.711, 8.484], [7.759, 5.062, 7.013], [6.151, 6.816, 3.095]], "O": [[6.193, 4.134, 3.751], [3.532, 3.167, 1.625], [5.617, 10.292, 0.37], [10.315, 9.98, 2.897], [0.708, 3.222, 6.123], [10.648, 1.011, 7.519], [3.957, 2.08, 7.227], [10.02, 4.849, 3.047], [10.123, 5.459, 6.439], [5.733, 1.783, 1.711], [7.636, 5.091, 1.625], [1.48, 10.098, 1.493], [9.677, 8.779, 0.27], [8.642, 2.96, 0.706], [1.701, 7.329, 3.719], [1.826, 1.59, 2.921], [3.682, 0.279, 1.702], [4.074, 3.414, 5.355], [8.443, 9.849, 9.417], [4.429, 8.14, 4.087], [7.392, 10.005, 5.283], [2.678, 4.087, 10.131], [5.486, 5.492, 5.847], [10.108, 0.974, 1.381], [9.741, 6.279, 10.42]], "Si": [[7.766, 3.81, 8.263], [2.362, 0.102, 2.586], [3.807, 1.319, 8.672], [7.019, 5.329, 3.068], [7.26, 6.611, 7.378], [2.066, 3.063, 2.265], [7.252, 8.743, 8.966], [4.567, 9.742, 4.297], [4.888, 4.6, 4.643], [0.827, 4.78, 6.627], [1.494, 3.205, 9.358], [4.809, 2.727, 0.715], [1.48, 9.479, 10.81], [2.279, 5.81, 4.052], [0.983, 7.553, 5.236], [4.69, 9.629, 9.985], [2.941, 5.134, 8.853], [9.788, 8.493, 3.183], [10.218, 2.308, 6.611], [2.697, 9.769, 5.694], [7.574, 4.126, 0.289], [5.275, 0.256, 1.738], [0.506, 0.948, 9.002], [7.373, 10.16, 3.672], [10.521, 7.384, 0.454], [10.173, 2.462, 0.649]]}}, "structure_relaxed_by_dft": {"cubic_cell_side_angstrom": 10.792, "positions_angstrom": {"B": [[2.654, 7.677, 10.125], [3.966, 3.325, 6.737], [8.798, 7.197, 5.09], [8.614, 6.135, 9.577], [7.377, 7.469, 3.268], [4.795, 6.943, 3.591], [8.856, 1.371, 4.167], [4.93, 7.137, 9.021], [9.064, 4.642, 6.818], [5.791, 2.819, 9.584], [5.2, 9.958, 7.317], [9.631, 0.247, 2.381], [4.935, 5.514, 7.095], [7.294, 9.001, 6.227], [9.674, 9.643, 10.029], [9.565, 6.066, 2.915], [0.352, 4.292, 2.591]], "N": [[2.104, 1.561, 8.921], [3.958, 5.752, 3.722], [2.914, 10.25, 4.084], [1.557, 8.776, 6.257], [8.064, 4.805, 9.608], [6.552, 9.32, 7.428], [8.338, 6.325, 3.794], [5.954, 3.743, 0.009], [1.352, 4.621, 8.241], [0.223, 10.229, 9.763], [8.07, 7.214, 8.734], [4.574, 2.044, 9.965], [3.977, 4.561, 7.562], [8.375, 0.619, 3.106], [1.646, 4.468, 3.207], [5.558, 6.506, 7.897], [5.74, 10.355, 3.239], [3.495, 6.707, 9.393], [3.098, 9.082, 10.302], [0.499, 3.368, 1.514], [9.25, 3.35, 7.441], [5.66, 8.237, 9.667], [8.027, 8.688, 3.06], [10.146, 7.131, 2.154], [1.277, 7.706, 10.719], [10.072, 7.827, 4.787], [1.621, 5.941, 5.657], [4.408, 9.944, 6.051], [4.549, 10.534, 8.5], [9.485, 1.872, 5.128], [0.024, 2.371, 9.877], [7.78, 7.633, 6.029], [6.575, 2.66, 8.471], [7.714, 5.028, 6.984], [6.132, 6.81, 3.082]], "O": [[6.189, 4.132, 3.739], [3.531, 3.18, 1.645], [5.62, 10.277, 0.384], [10.314, 9.959, 2.922], [0.734, 3.223, 6.112], [10.637, 0.993, 7.464], [3.958, 2.074, 7.209], [9.967, 4.802, 3.035], [10.081, 5.446, 6.399], [5.72, 1.8, 1.723], [7.624, 5.107, 1.603], [1.479, 10.086, 1.505], [9.679, 8.779, 0.307], [8.616, 2.941, 0.733], [1.706, 7.354, 3.727], [1.82, 1.601, 2.933], [3.673, 0.292, 1.708], [4.045, 3.419, 5.328], [8.432, 9.818, 9.42], [4.427, 8.125, 4.112], [7.37, 9.992, 5.274], [2.649, 4.069, 10.125], [5.441, 5.5, 5.82], [10.101, 0.945, 1.346], [9.712, 6.269, 10.405]], "Si": [[7.745, 3.762, 8.223], [2.359, 0.11, 2.606], [3.793, 1.313, 8.655], [7.015, 5.332, 3.057], [7.221, 6.585, 7.345], [2.056, 3.075, 2.27], [7.25, 8.718, 8.95], [4.57, 9.728, 4.302], [4.867, 4.6, 4.607], [0.814, 4.784, 6.615], [1.464, 3.199, 9.332], [4.796, 2.738, 0.717], [1.485, 9.461, 0.009], [2.265, 5.821, 4.043], [0.978, 7.565, 5.252], [4.696, 9.607, 9.981], [2.924, 5.124, 8.846], [9.778, 8.47, 3.192], [10.216, 2.293, 6.553], [2.701, 9.749, 5.711], [7.571, 4.117, 0.285], [5.267, 0.27, 1.745], [0.501, 0.936, 8.958], [7.367, 10.14, 3.662], [10.496, 7.361, 0.475], [10.147, 2.445, 0.639]]}}, "notes_on_the_results": {"known_limit": "Over the 6 cells of amorphous Si₆₁B₃₉ oxynitride with 59% N, 11 of the 97 B atoms have only two neighbours. The learned potential's fast quench often leaves such atoms, so boron's coordination here, and the properties that depend on it, needn't be a real glass's."}, "run_times": ["melt and quench on the learned potential PET-MAD-S 1.6 (with VASP's single points, to correct its pressure), 6 runs (96 to 103 atoms): 5,355 to 15,683 s each on 4 vCPUs (AMD EPYC).", "r²SCAN+rVV10 relaxation in VASP, 6 runs (96 to 103 atoms): 168 to 594 s each on 16 vCPUs (AMD EPYC, Intel Xeon).", "r²SCAN response to a field in VASP, 4 runs (98 to 103 atoms): 678 to 1,268 s each on 16 vCPUs (AMD EPYC, Intel Xeon).", "r²SCAN+rVV10 force constants in VASP, 4 runs (98 to 103 atoms): 332 to 756 s each on 16 vCPUs (AMD EPYC).", "r²SCAN+rVV10 elastic constants in VASP, 6 runs (96 to 103 atoms): 500 to 853 s each on 16 vCPUs (AMD EPYC, Intel Xeon).", "HSE06 levels in VASP, 4 runs (98 to 103 atoms): 99 to 153 s each on 16 vCPUs (AMD EPYC, Intel Xeon).", "r²SCAN optical spectrum in VASP, 4 runs (98 to 103 atoms): 280 to 573 s each on 16 vCPUs (AMD EPYC, Intel Xeon).", "r²SCAN response to a field in VASP (again, by damped steps, as the Born charges had missed their sum rule), 3 runs (98 to 103 atoms): 863 to 2,344 s each on 16 vCPUs (AMD EPYC, Intel Xeon)."]}